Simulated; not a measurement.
{"formula": "Rh3IrGe4", "space_group": "Pm", "property": "plasma frequency and Fermi velocity", "method": {"name": "r²SCAN", "program": "The DFT code and BoltzTraP2 26.3.1", "known_error": "In our tests on 28 metals, its plasma frequencies missed the measured ones by 13% in the median and were mostly too high, most of all in the magnets Fe and FeSn, at 1.7 and 2.6 times the measured."}, "notes": ["BoltzTraP2 interpolated the bands from 1197 irreducible k-points. The sums over the Fermi surface are at 300 K, without spin–orbit coupling. The plasma frequency is Drude's, unscreened. All electrons are taken to have one mean free path λ, which isn't calculated. Correlations that make electrons heavier are left out."], "structure": {"cell": {"a": 5.644, "b": 3.379, "c": 6.386, "beta": 90.12}, "sites": [["Rh", "1a", 0, 0, 0], ["Rh", "1a", 0.5004, 0, 0.09], ["Rh", "1b", 0.0086, 0.5, 0.5899], ["Ir", "1b", 0.5091, 0.5, 0.5002], ["Ge", "1a", 0.3123, 0, 0.7279], ["Ge", "1a", 0.8116, 0, 0.3628], ["Ge", "1b", 0.1984, 0.5, 0.2251], ["Ge", "1b", 0.6969, 0.5, 0.8642]], "relaxed_in": "r²SCAN", "starting_structure": "a calculated one from the Open Quantum Materials Database"}, "values": {"plasma_frequency_eV": 4.24, "rms_fermi_velocity_1e5_m_per_s": 4.83, "resistivity_times_mean_free_path_1e-16_ohm_m2": 13.8, "lowest_plasma_frequency_eV": 2.57, "highest_plasma_frequency_eV": 5.96, "resistivity_times_mean_free_path_along_best_axis_1e-16_ohm_m2": 7.53, "resistivity_times_mean_free_path_along_worst_axis_1e-16_ohm_m2": 31.0}, "ground_state": {"method": "r²SCAN", "program": "dft", "energy_above_hull_meV_per_atom": 0, "magnetic_order": "none"}, "notes_on_the_results": {"notes": ["The plasma frequency is 5.96 eV along b, 3.45 at 3° from the normal to the ab plane and 2.57 at 3° from a, with a root mean square of 4.24. On their own k-mesh, these sums have 0.45 states per eV and atom at the Fermi level.", "The resistivity times λ is 7.53 × 10⁻¹⁶ Ω m² along b, 19.0 at 3° from the normal to the ab plane and 31.0 at 3° from a, with a harmonic mean of 13.8."]}, "run_times": {"this_property": ["r²SCAN single point with band energies, 5 runs (8 atoms, 360 k-points): from 11 s (bands at 168 k-points) to 30 s (bands at 1,197 k-points) on 16 vCPUs (AMD EPYC), summing to 96 s.", "BoltzTraP2, band interpolation and Boltzmann transport, 3 runs (8 atoms, 5 bands): from 6 s (168 irreducible k-points) to 8 s (1,197 irreducible k-points) on 4 vCPUs (AMD EPYC), summing to 20 s.", "Together these used 27 vCPU-minutes."]}}